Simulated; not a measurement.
{"formula": "EuNi(OH)2Cl2", "space_group": "P3m1", "property": "band gap", "method": {"name": "HSE06, without phonons or spin–orbit coupling", "program": "our DFT code", "known_error": "In our tests on three rock-salt chalcogenides of divalent europium, HSE06's gap was 1 to 1.5 eV narrower than the measured one, and we have no test on its other compounds."}, "notes": ["The least direct gap is taken within one spin.", "With divalent europium this gap depends on the code: VASP's is usually about 0.3 eV narrower than our DFT code's.", "HSE06's band edges were sought on its k-mesh, at points where the ground state's bands lie at or near their edges, and where its own levels pointed to a narrower gap. So a place that symmetry doesn't fix is usually taken from those bands, and is only rough.", "HSE06 can hold up moments and open a false gap in a compound that is really a metal, as many with one d electron or a mixed valence are.", "HSE06 with spin–orbit coupling isn't set up here for magnets.", "Coordinates of k are in the reciprocal axes of the conventional cell.", "The remaining notes are on the crystal's structure and ground state.", "r²SCAN can make the volume of a compound of divalent Eu 5% too small.", "r²SCAN+U+rVV10 can choose the wrong magnetic order, or give one to a crystal that really has none."], "caution": "The crystal's structure or ground state is in some doubt; see the notes after the results.", "structure": {"cell": {"a": 3.635, "c": 10.276}, "sites": [["Eu", "1a", 0, 0, 0], ["Ni", "1b", "1/3", "2/3", 0.4825], ["O", "1c", "2/3", "1/3", 0.1011], ["O", "1c", "2/3", "1/3", 0.553], ["H", "1c", "2/3", "1/3", 0.1954], ["H", "1c", "2/3", "1/3", 0.6472], ["Cl", "1a", 0, 0, 0.3449], ["Cl", "1b", "1/3", "2/3", 0.8126]], "relaxed_in": "r²SCAN+U+rVV10 (U = 2.4 eV on Ni)", "starting_structure": "a calculated one from the Open Quantum Materials Database"}, "values": {"band_gap_eV": 0.83, "gap_type": "indirect", "valence_top_at": "near k = (0.19, 0.19, 0)", "conduction_bottom_at": "H", "least_direct_gap_eV": 0.86, "least_direct_gap_at": "H", "band_gap_with_spin_orbit_eV": null, "sizes_of_the_largest_moments_within_atomic_spheres_μB": {"Eu": 6.68, "Ni": 1.74, "Cl": 0.1}}, "ground_state": {"method": "r²SCAN+U+rVV10", "program": "our DFT code", "energy_above_hull_meV_per_atom": 183, "band_gap_eV": 0.0, "magnetic_order": "ferrimagnetic", "kind_of_order_is_decided_in_this_method": false}, "notes_on_the_results": {"notes": ["Both edges belong to the majority spin.", "The structure was relaxed as a metal's, since r²SCAN+U+rVV10 leaves it no gap.", "The remaining notes are on the crystal's structure and ground state.", "The lowest calculated mixture of competing phases rests on the fitted energy of Ni, with which that metal's compounds are usually off by 0.1 eV for each of its atoms, and seldom by over 0.3. Alloys and other metal-rich compounds of Ni are left out in r²SCAN+U+rVV10, and one of them might lower the mixture.", "The magnetic order is undecided, since the lowest states are too close to rank with confidence.", "r²SCAN puts europium's filled 4f states too high, which often closes a gap, and then makes its magnetic order unreliable. In that functional the crystal's electrons nearly fill whole bands, so the real one may well be a semiconductor."]}, "run_times": {"this_property": ["Our DFT code, HSE06 single point with band energies, 3 runs (8 atoms, 144 k-points, spin-polarised): from 37 s (bands at 10 k-points) to 1.9 min (bands at 11 k-points) on 16 vCPUs, summing to 4.2 min.", "Our DFT code, PBEsol+U single point, 2 runs (8 atoms, 30 k-points, spin-polarised): 8 s each on 4 vCPUs (Intel Xeon).", "Our DFT code, PBEsol+U search for the lowest filling of the orbitals (8 atoms, 30 k-points, spin-polarised, light settings): 55 s on 4 vCPUs (Intel Xeon).", "Together these used 72 vCPU-minutes."]}}